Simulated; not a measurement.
{"material": "amorphous Si₆₁Y₃₉ oxynitride with 29% N", "nominal_atomic_percent": {"N": 17.74, "O": 43.44, "Si": 23.68, "Y": 15.14}, "how_its_cells_were_made": "The learned potential PET-MAD-S 1.6 cooled 6 melts of about 99 atoms (starting temperature 3400 to 4300 K) at 76 to 96 K/ps, with its pressure corrected to DFT's, to 45% of their starting temperature, and then to 300 K in a few ps. VASP, in r²SCAN+rVV10 without spin, then relaxed each glass's atoms and volume at 0 K. Springs kept the hot anions from pairing. So fast a quench leaves more disorder than a real glass has, and the composition may really crystallise or unmix.", "cell": "Number 2 of 6. One cell's values scatter about the glass's.", "atoms_in_the_cell": {"N": 19, "O": 44, "Si": 25, "Y": 15}, "structure": {"method": "A learned potential's quench, last relaxed in r²SCAN+rVV10 by our DFT code.", "cubic_cell_side_angstrom": 10.763, "positions_angstrom": {"N": [[4.02, 2.77, 6.1], [3.79, 4.49, 8.36], [1.05, 9.32, 2.37], [10.63, 0.59, 4.06], [2.41, 9.65, 8.45], [0.84, 6.49, 2.82], [6.14, 2.49, 8.06], [8.09, 1.67, 3.66], [5.98, 1.7, 10.44], [5.17, 8.48, 5.37], [3.49, 1.62, 8.65], [7.77, 7.53, 5.32], [3.36, 6.8, 4.11], [9.96, 3.06, 5.59], [2.96, 7.46, 1.37], [1.41, 3.43, 7.4], [2.31, 9.04, 5.54], [1.3, 5.27, 5.18], [1.59, 6.13, 8.64]], "O": [[9.05, 10.15, 2.22], [4.42, 10.59, 3.8], [5.11, 5.89, 2.36], [7.84, 7.61, 2.36], [9.95, 6.02, 6.68], [4.78, 10.17, 0.23], [0.22, 8.83, 7.15], [8.83, 0.71, 6.16], [5.31, 4.36, 0.18], [7.05, 9.89, 4.05], [6.64, 0.36, 1.87], [4.15, 6.72, 9.38], [9.31, 6.08, 3.84], [10.08, 4.57, 8.8], [0.81, 1.13, 9.2], [5.71, 10.56, 8.44], [3.5, 6.94, 6.83], [5.83, 0.77, 5.96], [10.28, 9.9, 10.33], [2.79, 4.57, 2.78], [1.69, 2.74, 4.61], [2.51, 0.96, 2.83], [8.73, 1.89, 9.24], [7.27, 9.75, 10.46], [9.29, 5.75, 1.14], [10.73, 1.63, 0.88], [0.32, 7.54, 0.48], [2.07, 0.08, 0.04], [7.58, 4.08, 9.87], [5.81, 5.77, 5.84], [3.47, 2.8, 0.83], [1.27, 0.53, 6.67], [5.64, 2.79, 2.4], [10.52, 3.99, 2.41], [7.92, 3.19, 1.38], [7.82, 5.34, 7.66], [9.39, 7.18, 9.09], [9.8, 8.62, 4.02], [6.35, 7.83, 7.61], [6.56, 3.3, 5.46], [7.21, 4.46, 3.44], [1.26, 4.03, 10.3], [5.08, 8.5, 2.65], [6.76, 6.93, 10.41]], "Si": [[6.29, 7.31, 6.04], [5.06, 2.87, 0.82], [4.12, 7.15, 2.57], [7.28, 2.58, 9.36], [1.29, 7.77, 1.75], [0.4, 0.42, 10.68], [8.49, 7.59, 3.83], [3.2, 6.08, 8.16], [5.46, 9.42, 3.98], [6.26, 0.05, 0.35], [9.46, 1.55, 4.79], [0.86, 3.7, 5.62], [2.36, 0.41, 9.14], [10.48, 9.97, 3.17], [2.05, 5.67, 3.75], [1.6, 9.71, 6.93], [5.15, 1.27, 8.83], [7.3, 2.94, 2.82], [3.19, 3.1, 7.57], [3.52, 7.88, 5.5], [1.0, 4.55, 8.75], [7.8, 0.15, 2.95], [5.67, 2.32, 6.35], [10.19, 5.56, 2.5], [9.27, 5.9, 8.12]], "Y": [[5.43, 8.53, 9.51], [1.56, 2.65, 2.31], [9.71, 3.55, 0.2], [3.23, 10.05, 1.87], [4.92, 4.48, 4.3], [10.27, 1.72, 7.54], [2.73, 0.85, 4.93], [8.19, 4.87, 5.51], [0.3, 7.36, 5.46], [7.13, 10.08, 6.6], [7.03, 5.53, 1.3], [0.73, 8.16, 9.23], [6.0, 5.32, 8.84], [3.14, 5.12, 0.25], [8.78, 8.2, 0.32]]}}, "density": {"method": "The volume that VASP's r²SCAN+rVV10 gave after the learned potential's quench.", "known_error": "It was 4% from the measured density (root mean square) in 45 oxide glasses and dense films.", "g_per_cm3": 4.0}, "thermal_conductivity": {"method": "Calculated by the harmonic theory of Allen and Feldman, in r²SCAN+rVV10 without spin, by our plane-wave PAW DFT code. That relaxed the cell's atoms again at its volume, to 0.003 eV/Å, and found its force constants by perturbation theory, at 500 eV and Γ. They were interpolated to 4×4×4 wavevectors, with the long-ranged forces of the Born charges. A mode's diffusivity sums its couplings to the others by the heat flux, and we gave that sum's delta function a Gaussian's standard deviation of 1.4 meV, which is four spacings of the lower half of the modes. The modes have Bose–Einstein statistics, and the structure is frozen at every temperature. Anharmonicity, the long free paths of sound waves, any electrons' heat and a film's interfaces are left out.", "known_error": "It usually reads low, and it failed its check on films. For about 55 bulk oxide glasses at room temperature, it gave a median 0.8 of the measured value, and 0.65 to 1.1 for eight in ten. About a quarter of those were measured as diffusivities, which we multiplied by our own heat capacities. For 19 oxide and nitride films the median was 0.8 too, but that range was 0.5 to 1.6, and it predicted the changes between one laboratory's films no better than assuming none. In–Zn and In–Ga–Zn oxides read 0.45 to 0.75, and no oxide of Hf or Zr could be checked. Other temperatures are nearly unchecked, and the cold values can be much lower still, as Si₃N₄'s was at 100 K.", "at_300_k_w_per_m_k": 0.85, "along_x_y_and_z_at_300_k_w_per_m_k": [0.905, 0.839, 0.806], "by_temperature_w_per_m_k": {"100 K": 0.408, "150 K": 0.579, "200 K": 0.7, "250 K": 0.786, "300 K": 0.85, "400 K": 0.935, "500 K": 0.986, "600 K": 1.02}}, "dielectric_response": {"method": "Perturbation theory in r²SCAN+rVV10 by our DFT code, on a shifted 2×2×2 mesh, with the ions' part from the harmonic modes at Γ. One soft mode can dominate that part in a cell.", "known_error": "These weren't themselves checked against measurements. In 356 oxide cells both constants were a median 2% above those of a method in VASP, whose static constant erred by about 25% against measured oxides. That one was 1.6 to 1.8 times too high for five of nine films with much La or Zr, and only 0.4 to 0.6 of the four highest measured constants, those of Nb₂O₅, SrTa₂O₆, LaLuO₃ and a bismuth borate.", "electronic_dielectric_constant": 3.62, "static_dielectric_constant": 12.5, "mean_born_charges_e": {"N": -2.37, "O": -2.09, "Si": 3.2, "Y": 3.79}}, "run_times": ["r²SCAN+rVV10 relaxation, perturbation theory with a field and Allen–Feldman sums in our DFT code (103 atoms): 539 s on 16 vCPUs (AMD EPYC)."]}